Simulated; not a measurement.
{"formula": "Sc2FeGa3", "space_group": "P6_3/mmc", "property": "Bader charges", "method": {"name": "r²SCAN, with Bader's analysis of the density", "program": "our DFT code", "known_error": "In our tests on over 100 crystals, our DFT code's and VASP's mean charges of an element differed by 0.01 e in the median, and by about 0.3 e at most, in perchlorates, where our DFT code's match a calculation with all the electrons."}, "notes": ["A Bader charge is not an oxidation state: in a salt it's usually smaller, and in an alloy it also counts how the atoms share the space.", "Our own script averages the atoms' charges, and gives any maximum of the density on a bond between two like atoms of a non-metal or metalloid to those atoms.", "Electrons between the atoms, as in an electride, count as an atom's unless the density has a maximum there.", "The remaining notes are on the crystal's structure and ground state.", "r²SCAN puts the magnetic metals Cr, Fe and Co too low in energy beside many of their compounds, so one that has been made can seem unstable, most of all where that element is among its competing phases.", "r²SCAN can give a metal moments that are too large, or that the real one lacks, and can choose the wrong order."], "caution": "The crystal's structure or ground state is in some doubt; see the notes after the results.", "values": {"mean_charges_e": {"Sc": 1.43, "Fe": -0.49, "Ga": -0.79}, "mean_basin_volumes_Å3": {"Sc": 12.1, "Fe": 16.7, "Ga": 19.4}}, "structure": {"cell": {"a": 5.259, "c": 8.262}, "sites": [["Sc", "4f", "1/3", "2/3", 0.0558], ["Fe", "2a", 0, 0, 0], ["Ga", "6h", 0.8326, 0.6652, 0.25]], "relaxed_in": "r²SCAN", "starting_structure": "a calculated one from the Alexandria database"}, "ground_state": {"method": "r²SCAN", "program": "our DFT code", "energy_above_hull_meV_per_atom": 42, "magnetic_order": "antiferromagnetic"}, "notes_on_the_results": {"notes": ["The remaining notes are on the crystal's structure and ground state.", "In its magnetic order, a distortion strains the crystal by up to 0.6% and shifts atoms by up to 0.02 Å, which is averaged out in the structure that is given."]}, "run_times": {"this_property": ["Our DFT code, r²SCAN single point with Bader charges (24 atoms, 224 k-points, spin-polarised): 82 s on 16 vCPUs (AMD EPYC)."]}}